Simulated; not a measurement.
{"formula": "Ca6NiAg2", "space_group": "P2_1/c", "property": "electric field gradients and quadrupole couplings", "method": {"name": "r²SCAN", "program": "our DFT code", "known_error": "In our tests on 74 crystals, 83 quadrupole couplings of various elements lay typically 10% from the measured ones, and within 25% four times in five, though small ones can be far off."}, "notes": ["The gradients are for atoms at rest. Vzz is the tensor's principal value of largest size. A coupling is the size of eQVzz/h, for the isotope's tabulated quadrupole moment Q (Stone, IAEA, INDC(NDS)-0833, 2021). A site's number counts its element's sites in the structure's order.", "The gradient at Ni is less sure than the known error says. In our repeats of gradients over 0.3 × 10²¹ V/m² that passed our other checks, our DFT code's and VASP's sizes differed by over a quarter at 17 of 48 sites of Ni and 12 of 44 of Ir, against 4% of all others."], "caution": "Some of these results are doubtful; see the notes after them.", "values": {"sites": {"Ca1": {"Vzz_1e21_V_per_m2": -1.54, "asymmetry": 0.87, "Vzz_axis": "at 18° to its shortest bond (to Ni)", "isotope": "43Ca", "quadrupole_coupling_size_MHz": 1.52, "highest_NQR_line_MHz": 0.298}, "Ca2": {"Vzz_1e21_V_per_m2": -0.56, "asymmetry": 0.69, "Vzz_axis": "at 17° to its shortest bond (to Ni)", "isotope": "43Ca", "quadrupole_coupling_size_MHz": 0.555, "highest_NQR_line_MHz": 0.113}, "Ca3": {"Vzz_1e21_V_per_m2": 1.34, "asymmetry": 0.81, "Vzz_axis": "at 81° to its shortest bond (to Ni)", "isotope": "43Ca", "quadrupole_coupling_size_MHz": 1.32, "highest_NQR_line_MHz": 0.263}, "Ni": {"Vzz_1e21_V_per_m2": 0.95, "asymmetry": 0.44, "isotope": "61Ni", "quadrupole_coupling_size_MHz": 3.72, "highest_NQR_line_MHz": 1.92}, "Ag": {"Vzz_1e21_V_per_m2": 3.35, "asymmetry": 0.58}}}, "structure": {"cell": {"a": 6.871, "b": 7.966, "c": 12.152, "beta": 123.18}, "sites": [["Ca", "4e", 0.0958, 0.1877, 0.4406], ["Ca", "4e", 0.2748, 0.6692, 0.4388], ["Ca", "4e", 0.3839, 0.033, 0.2502], ["Ni", "2a", 0, 0, 0], ["Ag", "4e", 0.1861, 0.1166, 0.742]], "relaxed_in": "r²SCAN", "starting_structure": "a calculated one from the Alexandria database"}, "ground_state": {"method": "r²SCAN", "program": "our DFT code", "energy_above_hull_meV_per_atom": 47, "magnetic_order": "none"}, "notes_on_the_results": {"notes": ["At Ni and Ag, a coarser mesh of k-points may change the gradient by up to a quarter, or by 0.04 × 10²¹ V/m² where it is small.", "Where the asymmetry is near 1, Vzz's sign and axis say little."]}, "run_times": {"this_property": ["Our DFT code, r²SCAN single point with electric field gradients, 2 runs (18 atoms): 28 s (160 k-points) and 44 s (336 k-points) on 16 vCPUs (AMD EPYC)."]}}